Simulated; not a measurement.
{"title": "Diffusion of Sn through C49 TiSi₂, by Si vacancies", "series": ["Guests in C49 TiSi₂, on the Si site", "Sn in silicides, on a non-metal's site"], "method": "Plane-wave PAW DFT in our DFT code, in a neutral periodic cell of the ideal crystal, of fixed size, at 0 K, with no zero-point energy or spin–orbit coupling. The learned potential PET-OMat-S 1.0 proposed starting structures, and gives none of the values. r²SCAN relaxed them with quicker settings: a 2×2×2 k-mesh, a smearing of 0.2 eV, coarser grids, larger cores for a host's late metals, and plane waves that fade out around 390 eV. r²SCAN's energies are single points at those structures, on a 5×5×5 mesh (interpolated from a coarser one) with that cutoff at 390 eV and a search for lower electronic and magnetic states, and are extrapolated from a smearing of 0.1 eV to none. PBEsol, RPBE and optB86b-vdW gave single points on the coarse mesh, with spin only where r²SCAN has moments and with those structures stretched to each one's own lattice, and take r²SCAN's correction for the mesh.", "search": "The potential found 26 forms and tried 75 paths between them. r²SCAN then made 15 relaxations, screened the saddles that could matter by single points, and made 10 climbing-image elastic bands, from bent starts. No saddle's vibrations were calculated. The search allows one vacancy, within 4.8 Å of the guest, and at most one host atom on a wrong site, so it leaves out clusters of vacancies. This is diffusion through the perfect lattice, while in a real film grain boundaries are often much faster.", "definitions": "The migration barrier is the highest saddle of the lowest path found on which the guest can travel without end, over the defect's lowest form. The pair has to travel as a whole, so the vacancy must also get round the guest, or leave it and come back. A binding energy is positive where the two attract. The activation energies are the highest saddle over the lone guest on its site, with and without the cost of making the vacancy, and hold at low temperature while few guests are paired. But where a vacancy costs less than the binding energy, most guests on these sites are paired in equilibrium, so the one with equilibrium vacancies counts from the pair, and equals the migration barrier. Clusters aren't allowed for. A guest that prefers another sort of site has to pay that difference too. A removed host atom goes to a reservoir at either of two limits. Each is where the host meets that pure element (hexagonal close-packed Ti; diamond-cubic Si) or, if that comes first, where the other element's vacancies cost nothing. Each method has its own limits, which are named as in r²SCAN. These are outer bounds, which ignore antisites, the host's other compounds and any that the guest would form. A relaxation volume is by how much the defect would swell the crystal at a fixed shape (which the bulk modulus also assumes), and directions are on the conventional cell's three axes.", "known_errors": "Against measurements, the main method's activation energies with equilibrium vacancies, taken at a pure element's chemical potential or midway between the two and not at these records' narrower limits, were 51% off on average (2.25 eV, and at worst 101% too high, for Mo in MoSi₂) for 10 cases in TiC, ZrC, NbC, NiAl, MoSi₂, TiSi₂, CoSi₂ and TiN, and 9 were too high. That misses our mark for the values. The other functionals erred alike. The cell's size and the search's limits explain a part. The rest, which wasn't tested, is probably that real samples are off stoichiometry, and diffuse by clusters of defects or along boundaries. So diffusion in a real film may be many decades faster. The barrier wasn't checked apart from the other terms. In tests, a final mesh 1.6 times as dense moved 9 barriers by 0.01 eV on average (0.4% of their size, and 0.03 eV at most), and 21 vacancies' formation energies by 0.03 eV on average (1.4% of their size, and 0.13 eV at most). Cells of twice the size moved 14 barriers by 0.09 eV on average (3.0% of their size, and 0.39 eV at most), and 12 vacancies' formation energies by 0.07 eV on average (2.3% of their size, and 0.29 eV at most). VASP in our DFT code's place moved 7 barriers by 0.01 eV on average (0.3% of their size, and 0.02 eV at most), and 4 vacancies' formation energies by 0.01 eV on average (0.3% of their size, and 0.02 eV at most). The search can miss a lower path or form. Of 53 routes that a test searched again, twice as hard and with other potentials, 4 ended with a saddle or a resting form over 0.1 eV lower, and 2 with one that much higher, by up to 23% of the barrier. Binding energies are less sure in proportion. The denser mesh moved 7 of them by 0.03 eV on average (9% of their size, and 0.06 eV at most), and the larger cells moved 10 by 0.04 eV (10%, and 0.14 eV at most).", "host": {"name": "C49 TiSi₂", "structure": "ZrSi₂ type (C49)", "space_group": "Cmcm (63)", "r²SCAN lattice constants, Å": [3.527, 13.514, 3.565], "r²SCAN bulk modulus, GPa": 139, "supercell": "120 sites, at least 13.2 Å from their images", "formation energy, eV per atom": {"r²SCAN": -0.55, "PBEsol": -0.67, "RPBE": -0.52, "optB86b-vdW": -0.57}, "r²SCAN mean Bader charges, e": {"Ti": 1.25, "Si": -0.62}, "r²SCAN chemical potentials, in eV from the pure elements'": {"Ti-rich (where Si vacancies cost nothing)": {"Ti": -0.25, "Si": -0.71}, "Si-rich": {"Ti": -1.66, "Si": 0.0}}}, "values": {"migration barrier, eV": {"r²SCAN": 0.88, "PBEsol": 0.81, "RPBE": 0.79, "optB86b-vdW": 0.79}, "vacancy's formation energy, eV": {"against pure Si": {"r²SCAN": 0.71, "PBEsol": 1.14, "RPBE": 0.69, "optB86b-vdW": 0.88}, "Ti-rich (where Si vacancies cost nothing)": {"r²SCAN": 0.0, "PBEsol": 0.14, "RPBE": 0.0, "optB86b-vdW": 0.03}, "Si-rich": {"r²SCAN": 0.71, "PBEsol": 1.14, "RPBE": 0.69, "optB86b-vdW": 0.88}}, "activation energy with equilibrium vacancies, eV": {"Ti-rich (where Si vacancies cost nothing)": {"r²SCAN": 0.88, "PBEsol": 0.81, "RPBE": 0.79, "optB86b-vdW": 0.79}, "Si-rich": {"r²SCAN": 1.33, "PBEsol": 1.55, "RPBE": 1.17, "optB86b-vdW": 1.28}}, "binding energy of the lowest pair, eV": {"r²SCAN": 0.26, "PBEsol": 0.4, "RPBE": 0.31, "optB86b-vdW": 0.38}, "activation energy at a fixed concentration of vacancies, eV": {"r²SCAN": 0.62, "PBEsol": 0.41, "RPBE": 0.48, "optB86b-vdW": 0.4}, "the path's highest hop that moves the guest": {"in which": "the guest moves 1.86 Å", "its top over the lowest pair, eV": {"r²SCAN": 0.39, "PBEsol": 0.36, "RPBE": 0.29, "optB86b-vdW": 0.32}}, "directions": "That barrier is for travel along [1 0 0] or any equivalent. A vacancy that goes further than 4.8 Å from the guest wasn't tried, and might open more directions at that barrier.", "migration barrier within the (0 1 0) plane or any equivalent (an upper bound), eV": {"r²SCAN": 0.89, "PBEsol": 0.83, "RPBE": 0.8, "optB86b-vdW": 0.8}, "migration barrier in all three dimensions (an upper bound), eV": {"r²SCAN": 2.38, "PBEsol": 2.36, "RPBE": 2.23, "optB86b-vdW": 2.31}, "agreement": "r²SCAN, PBEsol, RPBE and optB86b-vdW put the migration barrier from 0.79 to 0.88 eV, a spread of 10% of r²SCAN's value."}, "rates": {"about": "Each is log₁₀ of a rate in s⁻¹, as ν exp(−E/kT) with that functional's energy. ν is 5.4 THz, the frequency in a sine-shaped well of the limiting hop's r²SCAN height, length and mass. That leaves out the entropy and the number of equivalent hops, which can add two or more decades, and an error of 0.1 eV is 0.75 decades at 400 °C.", "one pair's passages over the highest saddle": {"100 °C": {"r²SCAN": 0.8, "PBEsol": 1.8, "RPBE": 2.0, "optB86b-vdW": 2.1}, "400 °C": {"r²SCAN": 6.1, "PBEsol": 6.7, "RPBE": 6.8, "optB86b-vdW": 6.8}, "800 °C": {"r²SCAN": 8.6, "PBEsol": 8.9, "RPBE": 9.0, "optB86b-vdW": 9.0}}}, "the lowest form, in r²SCAN": {"form": "The guest is on a site of Si, 0.32 Å from its centre. Empty site: Si (2.2 Å from the guest).", "guest's nearest atoms' distances, Å": {"Si": [2.63, 2.64, 2.82, 2.97, 2.99, 3.24, 3.27, 3.28, 3.31], "Ti": [2.68, 2.68, 2.87, 2.88]}, "guest's Bader charge, e": -0.14, "guest's Bader volume, Å³": 20.3, "guest's moment, μB": 0.0, "relaxation volume, Å³": 4.3, "atoms around the guest (x y z from it, Å)": "Si -2.07 0.01 1.63; Si 1.61 0.02 -2.09; Ti 1.60 2.12 -0.31; Ti -0.31 -2.11 1.62; Si -1.98 0.02 -2.01; Ti -2.02 2.03 -0.22; Ti -0.22 -2.01 -2.06; Si 1.53 -2.54 -0.20; Si -0.16 2.55 1.55; Si 3.23 0.02 -0.16; Si -0.16 -0.01 3.26; Si -2.00 -2.59 -0.23; Si -0.23 2.62 -2.02"}, "the highest saddle, in r²SCAN": {"on a hop in which": "an atom of Si moves 2.28 Å", "that atom's nearest atoms' distances, Å": {"Ti": [2.47, 2.49, 3.12], "Si": [2.51, 2.66, 2.71, 2.99, 3.03], "Sn": [2.79]}, "guest's nearest atoms' distances, Å": {"Si": [2.62, 2.65, 2.71, 2.79, 3.05, 3.06, 3.22, 3.23, 3.36], "Ti": [2.71, 2.72, 2.79, 2.8]}, "guest's Bader charge, e": -0.17, "guest's Bader volume, Å³": 19.1, "guest's moment, μB": 0.0, "relaxation volume, Å³": 5.5, "atoms around the guest (x y z from it, Å)": "Si 1.74 0.03 -1.96; Si -1.88 0.00 1.87; Si -1.92 0.02 -1.91; Ti 1.71 2.10 -0.14; Ti -0.15 -2.11 1.71; Ti -0.11 -2.01 -1.92; Si 1.07 -0.12 2.58; Ti -1.91 2.05 -0.08; Si -0.07 2.51 1.72; Si 1.65 -2.58 -0.08; Si -1.89 -2.60 -0.10; Si -0.11 2.63 -1.88; Si 3.36 0.03 -0.04"}, "path": {"about": "Energies here are r²SCAN's with the quicker settings, over form A, which is the lowest with the final ones. These hops can be repeated without end, and each round advances the guest by 1.76 Å along [1 0 0] on average.", "forms": {"A": {"energy, eV": 0.0, "form": "The guest is on a site of Si, 0.32 Å from its centre. Empty site: Si (2.2 Å from the guest)."}, "B": {"energy, eV": 0.57, "form": "The guest is on a site of Si, 0.02 Å from its centre. Empty site: Si (3.5 Å from the guest)."}}, "hops": [{"from": "A", "to": "B", "in which": "an atom of Si moves 2.28 Å", "top, eV": 0.87}, {"from": "B", "to": "A", "in which": "an atom of Si moves 2.28 Å", "top, eV": 0.87}, {"from": "A", "to": "A", "in which": "the guest moves 1.86 Å", "top, eV": 0.39}]}, "run_times": ["r²SCAN relaxation of the perfect supercell, in our DFT code (120 atoms): 64 s on 16 vCPUs (AMD EPYC).", "r²SCAN single points at the full cutoff, on the fine mesh with a search for lower electronic states, and on the coarse mesh, in our DFT code, 10 runs (119 to 120 atoms): 25 to 33 s each on one H100.", "single points in PBEsol, RPBE, optB86b-vdW, in our DFT code, 4 runs (119 to 120 atoms): 9 to 35 s each on one H100.", "relaxations of a reference crystal or molecule in each functional, in our DFT code, 8 runs (2 to 8 atoms): 5 to 69 s each on 8 vCPUs (AMD EPYC).", "a search for forms and paths with the learned potential PET-OMat-S 1.0, which only proposes structures (119 atoms): 474 s on 8 vCPUs (AMD EPYC).", "a stretch of the search for the lowest path, which is many r²SCAN relaxations and elastic bands, in our DFT code (119 atoms): 213 s on one H100.", "a search for single sites' forms with the learned potential PET-OMat-S 1.0, which only proposes structures, 2 runs (119 to 120 atoms): 166 to 196 s each on 4 vCPUs (AMD EPYC, Intel Xeon).", "r²SCAN relaxations of one site, in our DFT code, 2 runs (119 to 120 atoms): 149 to 323 s each on 8 vCPUs (AMD EPYC, AMD EPYC 9755)."]}